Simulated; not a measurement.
{"material": "Ru₂B₃ on AlGaN₂(0001)", "family": "contacts to nitride semiconductors", "design": {"semiconductor": "AlGaN2", "face": "(0001)", "contact": "Ru2B3"}, "name": "Ru₂B₃ on AlGaN₂(0001)", "semiconductor": "AlGaN2", "semiconductor_face": "(0001)", "contact": "Ru2B3", "contact_structure": "relaxed from COD 1510952", "contact_space_group": "P6_3/mmc", "spin": "none, so any magnetic order is left out", "terminating_element": null, "segregated_element": null, "method": "Periodic cells of alternating semiconductor and contact, each with two interfaces and its own orientation of the contact, which takes the strain. The learned potential PET-MAD chose each cell's endings and arrangement. Our DFT code then relaxed all but the semiconductor's middle in r²SCAN (PAW, 480 eV). A barrier joins r²SCAN's Fermi level to the bulk's HSE06 band edges through the electrostatic potential in that middle, with spin–orbit coupling in the valence edge. It is the named face's, and the interface energy is the mean of that face's and the opposite one's. The interface energy is against the bulk semiconductor and the strained contact, whose strain energy is the learned potential's, at the chemical potentials given, which are in the middle of any range that is left free, and against the pure element for any added atoms. That with no reservoir has each cell at the potentials that favour it least, of those that the two crystals allow with the difference between the two mixed elements held as given. A relaxation has settled once its forces are under 0.12 eV/Å and the next step promises under 0.03 eV, or once they are under 0.35 eV/Å and two steps have gained under 0.03 eV.", "check_against_measurements": {"summary": "This method failed its comparison with measurements on such contacts. Against published electron barriers of 13 contacts on GaN and AlN, it was 1.16 eV off (root mean square), though studies of n-type and p-type layers differ by more than that among themselves. Within one study, the difference between two contacts was 1.00 eV off, which is worse than the 0.42 eV of predicting none. AlGaN₂, BN, most compounds and interface energies are unchecked. That comparison came before the search was made to favour stoichiometric faces, and a rerun of most of its cases was still worse than predicting none. The calculated gaps of GaN and AlN are 3.15 and 5.61 eV, against a measured 3.43 (Liu et al., MRS Proceedings) and 6.02 (Physical Review B 82, 075208, 2010). So these values are this method's, and aren't known to be a real contact's.", "properties": {}}, "notes": ["with one cell, the barrier is that of the arrangement found, and another search could give a different one", "across this face the ordered alloy is a stack of pure planes, and each face is tried with only three of its four endings, so which parent compound's layer the contact meets, and a surplus of up to a plane, needn't be a preference", "on this polar face the barrier is rough, as the potential's slope in the semiconductor's middle is followed in a straight line to the face", "every interface is clean and at 0 K; the search lets the outer 3 to 4 Å of each crystal mix, which for a reactive metal can take up most or all of the contact, as that may be only 11 Å thick", "the search is short and can miss the lowest arrangement, and the barriers have no image lowering or band bending", "the k-mesh is shifted to leave out the zone's centre, so states at a band's very edge aren't sampled; a negative barrier means that the Fermi level lies in the band, and its size is rough", "VASP supplied the band edges' small steps from the k-mesh to the true extrema, and the spin–orbit shift", "the two mixed elements' chemical potentials differ as the energies of formation of AlN and GaN do, or as nearly as the contact allows", "in choosing the cells, any more or less N than a stoichiometric face has was priced at whichever end of the semiconductor's range of chemical potentials favours it least", "AlGaN₂ is an ordered crystal, which stands for the alloy with equal parts", "the search could add or remove outer atoms, so the element that meets the contact needn't be the one that usually ends this face"], "electron_barrier_eV": 2.19, "hole_barrier_eV": 1.99, "hse06_band_gap_eV": 4.18, "interface_energy_J_per_m2": 1.97, "interface_energy_with_no_reservoir_J_per_m2": 2.36, "values_are": "means over the cells", "cells_without_a_result": 0, "barrier_standard_error_eV": 0.27, "barrier_standard_error_is": "from the 0.27 eV by which such a contact's cells usually scatter", "chemical_potentials_against_the_elements_eV": {"Al": -2.6, "Ga": -0.65, "N": -0.65, "Ru": -0.45, "B": -0.3}, "cells": [{"contact_face": "(0001)", "contact_strains_percent": [-4.7, -4.7], "area_angstrom2": 60.0, "formula": "Al28B71Ga35N63Ru54", "electron_barrier_eV": 2.19, "hole_barrier_eV": 1.99, "interface_energy_J_per_m2": 1.97, "rough_electron_barrier_at_the_opposite_face_eV": 1.08, "k_mesh": [4, 4, 1], "largest_force_eV_per_angstrom": 0.087, "relaxation_settled": true, "thickest_mixed_layer_angstrom": 0.0, "contact_atoms": 125, "contact_atoms_over_3.6_angstrom_from_the_semiconductors": 99, "structure_from_the_learned_potential": {"lattice_angstrom": [[-1.573, 8.172, 0.0], [-6.291, -5.448, 0.0], [-1.326, -4.984, 42.35]], "species": ["B", "B", "B", "B", "B", "B", "B", "B", "B", "Ru", "Ru", "Ru", "Ru", "Ru", "Ru", "Ru", "Ru", "Ru", "B", "B", "B", "B", "B", "B", "N", "N", "N", "N", "N", "N", "N", "Ga", "Ga", "Ga", "Ga", "Ga", "Ga", "Ga", "N", "N", "N", "N", "N", "N", "N", "Al", "Al", "Al", "Al", "Al", "Al", "Al", "N", "N", "N", "N", "N", "N", "N", "Ga", "Ga", "Ga", "Ga", "Ga", "Ga", "Ga", "N", "N", "N", "N", "N", "N", "N", "Al", "Al", "Al", "Al", "Al", "Al", "Al", "N", "N", "N", "N", "N", "N", "N", "Ga", "Ga", "Ga", "Ga", "Ga", "Ga", "Ga", "N", "N", "N", "N", "N", "N", "N", "Al", "Al", "Al", "Al", "Al", "Al", "Al", "N", "N", "N", "N", "N", "N", "N", "Ga", "Ga", "Ga", "Ga", "Ga", "Ga", "Ga", "N", "N", "N", "N", "N", "N", "N", "Al", "Al", "Al", "Al", "Al", "Al", "Al", "N", "N", "N", "N", "N", "N", "N", "Ga", "Ga", "Ga", "Ga", "Ga", "Ga", "Ga", "B", "B", "Ru", "Ru", "Ru", "Ru", "Ru", "Ru", "Ru", "Ru", "Ru", "B", "B", "B", "B", "B", "B", "B", "B", "B", "Ru", "Ru", "Ru", "Ru", "Ru", "Ru", "Ru", "Ru", "Ru", "B", "B", "B", "B", "B", "B", "B", "B", "B", "B", "B", "B", "B", "B", "B", "B", "B", "B", "Ru", "Ru", "Ru", "Ru", "Ru", "Ru", "Ru", "Ru", "Ru", "B", "B", "B", "B", "B", "B", "B", "B", "B", "Ru", "Ru", "Ru", "Ru", "Ru", "Ru", "Ru", "Ru", "Ru", "B", "B", "B", "B", "B", "B", "B", "B", "B", "B", "B", "B", "B", "B", "B", "B", "B", "B", "Ru", "Ru", "Ru", "Ru", "Ru", "Ru", "Ru", "Ru", "Ru"], "cartesian_positions_angstrom": [[-3.591, -0.251, -14.828], [-4.278, 2.456, -14.827], [-6.284, 0.509, -14.828], [-5.711, -2.096, -14.793], [-1.618, 1.545, -14.793], [-6.823, 3.268, -14.794], [-2.173, 4.296, -14.705], [-4.623, 5.176, -14.704], [-2.636, 6.863, -14.706], [-6.833, -0.962, -13.459], [-5.279, 3.67, -13.462], [-2.042, 0.008, -13.459], [-7.339, 1.771, -13.436], [-4.155, -1.796, -13.435], [-2.659, 2.741, -13.434], [-4.719, 0.904, -13.401], [-3.144, 5.444, -13.286], [-6.29, -3.633, -13.331], [-4.414, 2.488, -11.968], [-6.237, 0.369, -11.964], [-3.493, -0.153, -11.967], [-0.0, 0.217, -11.866], [-4.915, -2.836, -11.865], [-1.38, 2.607, -11.865], [-3.146, 5.446, -10.768], [-4.647, 2.69, -10.541], [-6.297, 0.08, -10.538], [-3.212, -0.047, -10.539], [-0.014, 0.059, -10.437], [-1.516, 2.703, -10.436], [-4.766, -2.765, -10.437], [-4.63, 4.558, -9.962], [-1.633, 4.607, -9.96], [-1.602, -0.996, -9.961], [-6.27, 1.872, -9.823], [-3.11, 1.768, -9.824], [-4.777, -0.918, -9.822], [-6.292, -3.633, -9.68], [-1.574, 4.548, -7.974], [-4.71, 4.536, -7.975], [-1.58, -0.914, -7.974], [-6.288, 1.83, -7.903], [-4.733, -0.913, -7.902], [-3.135, 1.805, -7.903], [-6.291, -3.633, -7.799], [-3.146, 5.447, -7.345], [-6.306, 0.0, -7.311], [-4.71, 2.736, -7.312], [-3.139, -0.014, -7.311], [-1.582, 2.75, -7.289], [-1.592, 8.151, -7.289], [-4.692, -2.731, -7.289], [-4.707, -2.724, -5.424], [-6.296, 0.001, -5.441], [-3.145, -0.002, -5.441], [-4.718, 2.728, -5.441], [-0.009, -0.01, -5.425], [-1.58, 2.736, -5.425], [-3.147, 5.449, -5.461], [-6.292, -3.631, -4.751], [-1.578, 4.549, -4.745], [-4.72, -0.906, -4.748], [-6.29, 1.817, -4.748], [-1.579, -0.915, -4.745], [-3.147, 1.816, -4.748], [-4.71, 4.54, -4.745], [-6.291, -3.632, -2.798], [-1.573, 4.54, -2.798], [-4.718, -0.908, -2.798], [-6.291, 1.816, -2.798], [-1.573, -0.908, -2.798], [-3.145, 1.816, -2.798], [-4.718, 4.54, -2.798], [-4.718, -2.724, -2.226], [-6.291, 0.0, -2.226], [-3.145, 0.0, -2.226], [-4.718, 2.724, -2.226], [0.0, 0.0, -2.226], [-1.573, 2.724, -2.226], [-3.145, 5.448, -2.226], [-4.718, -2.724, -0.334], [-6.291, 0.0, -0.334], [-3.145, 0.0, -0.334], [-4.718, 2.724, -0.334], [0.0, 0.0, -0.334], [-1.573, 2.724, -0.334], [-3.145, 5.448, -0.334], [-6.291, -3.632, 0.334], [-1.573, 4.54, 0.334], [-4.718, -0.908, 0.334], [-6.291, 1.816, 0.334], [-1.573, -0.908, 0.334], [-3.145, 1.816, 0.334], [-4.718, 4.54, 0.334], [-6.291, -3.632, 2.3], [-1.573, 4.54, 2.3], [-4.718, -0.908, 2.3], [-6.291, 1.816, 2.3], [-1.573, -0.908, 2.3], [-3.145, 1.816, 2.3], [-4.718, 4.54, 2.3], [-4.718, -2.724, 2.872], [-6.291, 0.0, 2.872], [-3.145, 0.0, 2.872], [-4.718, 2.724, 2.872], [0.0, 0.0, 2.872], [-1.573, 2.724, 2.872], [-3.145, 5.448, 2.872], [-4.724, -2.723, 4.767], [-6.295, 0.008, 4.771], [-3.145, -0.003, 4.772], [-4.728, 2.723, 4.771], [0.003, 0.001, 4.773], [-1.567, 2.727, 4.768], [-3.142, 5.445, 4.77], [-6.291, -3.634, 5.434], [-1.567, 4.54, 5.433], [-4.728, -0.907, 5.419], [-6.296, 1.817, 5.447], [-1.566, -0.91, 5.422], [-3.145, 1.823, 5.409], [-4.722, 4.543, 5.416], [-3.144, 1.827, 7.363], [-4.721, 4.545, 7.375], [-4.736, -0.906, 7.384], [-1.561, -0.915, 7.396], [-6.289, -3.64, 7.41], [-1.557, 4.537, 7.408], [-6.299, 1.816, 7.445], [-3.152, 0.007, 7.886], [-3.143, 5.43, 7.938], [-4.703, 2.738, 7.94], [-4.714, -2.72, 7.955], [-0.014, 0.011, 7.988], [-1.574, 2.716, 7.962], [-6.289, -0.008, 7.99], [-3.137, 0.012, 9.742], [-3.163, 5.396, 9.834], [-4.661, 2.751, 9.839], [-1.596, 2.7, 9.851], [-4.692, -2.707, 9.85], [-0.022, -0.003, 9.924], [-6.29, 0.007, 9.925], [-1.742, -1.03, 10.507], [-6.174, 1.944, 10.546], [-3.154, 1.736, 10.61], [-4.484, -0.968, 10.649], [-4.728, 4.536, 10.654], [-1.754, 4.408, 10.684], [-6.282, -3.282, 10.736], [-0.167, 0.041, 11.404], [-6.234, 0.021, 11.41], [-7.081, 1.374, 12.906], [-4.502, 0.42, 12.906], [-1.798, -0.46, 12.937], [-2.934, 4.99, 12.964], [-3.947, -2.284, 12.953], [-4.978, 3.162, 12.964], [-6.606, -1.367, 12.955], [-2.385, 2.269, 12.985], [-6.068, -4.113, 13.024], [-3.432, -0.774, 14.252], [-4.493, 4.659, 14.274], [-3.9, 1.959, 14.27], [-2.394, 6.517, 14.274], [-1.897, 3.839, 14.293], [-6.514, 2.853, 14.306], [-6.018, 0.133, 14.3], [-1.345, 1.07, 14.316], [-5.484, -2.548, 14.317], [-7.093, 1.354, 15.83], [-4.461, 0.451, 15.842], [-1.86, -0.45, 15.854], [-6.571, -1.366, 15.85], [-4.984, 3.164, 15.866], [-3.946, -2.275, 15.863], [-2.915, 5.001, 15.869], [-6.035, -4.09, 15.869], [-2.37, 2.278, 15.881], [-3.943, 1.956, 17.279], [-6.044, 0.15, 17.262], [-3.424, -0.758, 17.272], [-1.851, 3.791, 17.282], [-5.525, -2.575, 17.278], [-4.479, 4.684, 17.282], [-1.322, 1.056, 17.282], [-6.57, 2.864, 17.274], [-2.374, 6.516, 17.272], [-4.998, 3.168, 18.051], [-7.093, 1.356, 18.047], [-4.475, 0.448, 18.048], [-2.903, 4.999, 18.052], [-6.569, -1.361, 18.054], [-3.951, -2.271, 18.052], [-2.372, 2.27, 18.061], [-6.042, -4.092, 18.062], [-1.853, -0.455, 18.058], [-3.948, 1.964, 19.502], [-6.046, 0.149, 19.502], [-3.425, -0.76, 19.504], [-1.853, 3.784, 19.505], [-5.522, -2.574, 19.506], [-4.474, 4.689, 19.501], [-1.327, 1.057, 19.508], [-6.568, 2.871, 19.505], [-2.376, 6.505, 19.505], [-4.991, 3.18, 20.939], [-7.092, 1.362, 20.94], [-4.471, 0.454, 20.938], [-2.9, 4.996, 20.94], [-6.572, -1.359, 20.94], [-3.947, -2.271, 20.939], [-2.373, 2.272, 20.941], [-6.042, -4.086, 20.94], [-1.85, -0.458, 20.941], [-3.945, 1.966, 22.376], [-6.044, 0.153, 22.376], [-3.424, -0.758, 22.377], [-1.852, 3.784, 22.381], [-5.523, -2.571, 22.377], [-4.47, 4.693, 22.38], [-1.326, 1.055, 22.378], [-6.564, 2.876, 22.378], [-2.373, 6.505, 22.381], [-4.983, 3.184, 23.826], [-7.086, 1.37, 23.828], [-4.47, 0.456, 23.842], [-2.897, 4.997, 23.848], [-6.576, -1.352, 23.826], [-3.953, -2.267, 23.828], [-2.371, 2.266, 23.827], [-6.042, -4.084, 23.83], [-1.851, -0.463, 23.826], [-3.94, 1.963, 24.601], [-6.038, 0.162, 24.602], [-3.428, -0.755, 24.602], [-1.86, 3.78, 24.611], [-5.53, -2.567, 24.601], [-4.469, 4.708, 24.611], [-1.32, 1.05, 24.601], [-6.556, 2.888, 24.601], [-2.359, 6.504, 24.612], [-4.972, 3.184, 26.01], [-7.065, 1.38, 26.027], [-4.47, 0.457, 26.066], [-2.896, 4.998, 26.071], [-6.58, -1.342, 26.01], [-3.971, -2.253, 26.027], [-2.373, 2.245, 26.026], [-6.042, -4.083, 26.045], [-1.857, -0.47, 26.01]]}, "structure_relaxed_in_r2scan": {"lattice_angstrom": [[-1.573, 8.172, 0.0], [-6.291, -5.448, 0.0], [-1.197, -4.995, 42.451]], "species": ["B", "B", "B", "B", "B", "B", "B", "B", "B", "Ru", "Ru", "Ru", "Ru", "Ru", "Ru", "Ru", "Ru", "Ru", "B", "B", "B", "B", "B", "B", "N", "N", "N", "N", "N", "N", "N", "Ga", "Ga", "Ga", "Ga", "Ga", "Ga", "Ga", "N", "N", "N", "N", "N", "N", "N", "Al", "Al", "Al", "Al", "Al", "Al", "Al", "N", "N", "N", "N", "N", "N", "N", "Ga", "Ga", "Ga", "Ga", "Ga", "Ga", "Ga", "N", "N", "N", "N", "N", "N", "N", "Al", "Al", "Al", "Al", "Al", "Al", "Al", "N", "N", "N", "N", "N", "N", "N", "Ga", "Ga", "Ga", "Ga", "Ga", "Ga", "Ga", "N", "N", "N", "N", "N", "N", "N", "Al", "Al", "Al", "Al", "Al", "Al", "Al", "N", "N", "N", "N", "N", "N", "N", "Ga", "Ga", "Ga", "Ga", "Ga", "Ga", "Ga", "N", "N", "N", "N", "N", "N", "N", "Al", "Al", "Al", "Al", "Al", "Al", "Al", "N", "N", "N", "N", "N", "N", "N", "Ga", "Ga", "Ga", "Ga", "Ga", "Ga", "Ga", "B", "B", "Ru", "Ru", "Ru", "Ru", "Ru", "Ru", "Ru", "Ru", "Ru", "B", "B", "B", "B", "B", "B", "B", "B", "B", "Ru", "Ru", "Ru", "Ru", "Ru", "Ru", "Ru", "Ru", "Ru", "B", "B", "B", "B", "B", "B", "B", "B", "B", "B", "B", "B", "B", "B", "B", "B", "B", "B", "Ru", "Ru", "Ru", "Ru", "Ru", "Ru", "Ru", "Ru", "Ru", "B", "B", "B", "B", "B", "B", "B", "B", "B", "Ru", "Ru", "Ru", "Ru", "Ru", "Ru", "Ru", "Ru", "Ru", "B", "B", "B", "B", "B", "B", "B", "B", "B", "B", "B", "B", "B", "B", "B", "B", "B", "B", "Ru", "Ru", "Ru", "Ru", "Ru", "Ru", "Ru", "Ru", "Ru"], "cartesian_positions_angstrom": [[-3.738, -0.236, -14.879], [-4.338, 2.476, -14.895], [-6.358, 0.557, -14.886], [-5.8, -2.069, -14.835], [-1.679, 1.6, -14.835], [-6.896, 3.278, -14.851], [-2.236, 4.282, -14.802], [-4.78, 5.174, -14.808], [-2.71, 6.905, -14.803], [-6.945, -0.99, -13.456], [-5.386, 3.705, -13.429], [-2.092, 0.023, -13.483], [-7.439, 1.765, -13.452], [-4.229, -1.786, -13.451], [-2.747, 2.779, -13.442], [-4.809, 0.93, -13.401], [-3.236, 5.459, -13.406], [-6.396, -3.638, -13.35], [-4.486, 2.574, -11.948], [-6.301, 0.355, -11.975], [-3.634, -0.185, -12.027], [0.094, 0.226, -11.862], [-4.714, -2.973, -11.88], [-1.42, 2.726, -11.883], [-3.144, 5.444, -10.645], [-4.636, 2.677, -10.478], [-6.299, 0.072, -10.515], [-3.196, -0.048, -10.601], [0.017, 0.067, -10.423], [-1.508, 2.722, -10.428], [-4.72, -2.798, -10.426], [-4.617, 4.538, -9.91], [-1.623, 4.605, -9.934], [-1.586, -0.982, -9.973], [-6.254, 1.857, -9.808], [-3.093, 1.757, -9.852], [-4.761, -0.94, -9.864], [-6.276, -3.618, -9.703], [-1.561, 4.546, -7.926], [-4.7, 4.53, -7.91], [-1.57, -0.903, -7.952], [-6.28, 1.825, -7.873], [-4.717, -0.914, -7.91], [-3.122, 1.8, -7.898], [-6.281, -3.628, -7.799], [-3.134, 5.453, -7.347], [-6.29, -0.005, -7.319], [-4.697, 2.727, -7.313], [-3.13, -0.013, -7.326], [-1.571, 2.743, -7.299], [-1.582, 8.16, -7.3], [-4.686, -2.73, -7.297], [-4.703, -2.724, -5.413], [-6.284, -0.003, -5.428], [-3.14, -0.004, -5.433], [-4.709, 2.722, -5.424], [-0.0, -0.008, -5.415], [-1.573, 2.731, -5.414], [-3.138, 5.451, -5.443], [-6.286, -3.632, -4.76], [-1.571, 4.546, -4.756], [-4.712, -0.908, -4.754], [-6.285, 1.814, -4.757], [-1.572, -0.914, -4.754], [-3.14, 1.811, -4.755], [-4.703, 4.54, -4.756], [-6.291, -3.632, -2.798], [-1.573, 4.54, -2.798], [-4.718, -0.908, -2.798], [-6.291, 1.816, -2.798], [-1.573, -0.908, -2.798], [-3.145, 1.816, -2.798], [-4.718, 4.54, -2.798], [-4.718, -2.724, -2.226], [-6.291, 0.0, -2.226], [-3.145, 0.0, -2.226], [-4.718, 2.724, -2.226], [0.0, 0.0, -2.226], [-1.573, 2.724, -2.226], [-3.145, 5.448, -2.226], [-4.718, -2.724, -0.334], [-6.291, 0.0, -0.334], [-3.145, 0.0, -0.334], [-4.718, 2.724, -0.334], [0.0, 0.0, -0.334], [-1.573, 2.724, -0.334], [-3.145, 5.448, -0.334], [-6.291, -3.632, 0.334], [-1.573, 4.54, 0.334], [-4.718, -0.908, 0.334], [-6.291, 1.816, 0.334], [-1.573, -0.908, 0.334], [-3.145, 1.816, 0.334], [-4.718, 4.54, 0.334], [-6.291, -3.632, 2.3], [-1.573, 4.54, 2.3], [-4.718, -0.908, 2.3], [-6.291, 1.816, 2.3], [-1.573, -0.908, 2.3], [-3.145, 1.816, 2.3], [-4.718, 4.54, 2.3], [-4.718, -2.724, 2.872], [-6.291, 0.0, 2.872], [-3.145, 0.0, 2.872], [-4.718, 2.724, 2.872], [0.0, 0.0, 2.872], [-1.573, 2.724, 2.872], [-3.145, 5.448, 2.872], [-4.732, -2.729, 4.758], [-6.306, 0.006, 4.759], [-3.151, -0.008, 4.761], [-4.738, 2.718, 4.76], [-0.006, -0.007, 4.761], [-1.579, 2.724, 4.759], [-3.148, 5.44, 4.76], [-6.305, -3.643, 5.432], [-1.575, 4.536, 5.442], [-4.74, -0.909, 5.415], [-6.306, 1.812, 5.456], [-1.574, -0.918, 5.43], [-3.158, 1.817, 5.414], [-4.727, 4.538, 5.42], [-3.173, 1.815, 7.357], [-4.734, 4.541, 7.366], [-4.76, -0.91, 7.359], [-1.582, -0.926, 7.387], [-6.318, -3.652, 7.388], [-1.576, 4.527, 7.406], [-6.32, 1.811, 7.435], [-3.179, -0.01, 7.899], [-3.157, 5.423, 7.969], [-4.728, 2.735, 7.959], [-4.742, -2.726, 7.934], [-0.04, 0.001, 8.014], [-1.603, 2.7, 7.968], [-6.305, -0.014, 8.015], [-3.184, -0.026, 9.735], [-3.172, 5.379, 9.859], [-4.691, 2.76, 9.844], [-1.646, 2.666, 9.842], [-4.741, -2.718, 9.788], [-0.053, -0.002, 9.915], [-6.31, 0.013, 9.922], [-1.786, -1.036, 10.558], [-6.215, 1.945, 10.536], [-3.206, 1.694, 10.639], [-4.511, -1.027, 10.692], [-4.788, 4.556, 10.662], [-1.754, 4.369, 10.697], [-6.308, -3.325, 10.702], [-0.193, 0.047, 11.428], [-6.26, 0.015, 11.414], [-7.01, 1.415, 12.94], [-4.452, 0.469, 12.924], [-1.731, -0.466, 12.993], [-2.926, 5.009, 13.054], [-3.848, -2.292, 12.99], [-4.913, 3.231, 13.058], [-6.572, -1.344, 12.967], [-2.362, 2.277, 13.056], [-6.044, -4.092, 13.042], [-3.397, -0.726, 14.331], [-4.463, 4.707, 14.409], [-3.897, 1.945, 14.372], [-2.3, 6.549, 14.356], [-1.809, 3.835, 14.375], [-6.498, 2.905, 14.386], [-5.973, 0.136, 14.375], [-1.292, 1.065, 14.386], [-5.437, -2.518, 14.365], [-7.039, 1.382, 15.887], [-4.421, 0.468, 15.895], [-1.813, -0.434, 15.9], [-6.515, -1.347, 15.899], [-4.941, 3.188, 15.905], [-3.903, -2.238, 15.91], [-2.855, 5.028, 15.894], [-5.995, -4.06, 15.913], [-2.325, 2.296, 15.909], [-3.899, 1.983, 17.348], [-6.001, 0.167, 17.344], [-3.376, -0.734, 17.35], [-1.805, 3.807, 17.342], [-5.476, -2.554, 17.348], [-4.427, 4.71, 17.344], [-1.278, 1.078, 17.344], [-6.525, 2.895, 17.34], [-2.328, 6.534, 17.338], [-4.951, 3.193, 18.094], [-7.047, 1.379, 18.095], [-4.432, 0.47, 18.096], [-2.855, 5.017, 18.091], [-6.527, -1.342, 18.1], [-3.903, -2.25, 18.103], [-2.328, 2.29, 18.1], [-6.0, -4.068, 18.108], [-1.804, -0.434, 18.104], [-3.905, 1.986, 19.562], [-6.003, 0.17, 19.563], [-3.381, -0.736, 19.563], [-1.811, 3.804, 19.56], [-5.477, -2.553, 19.561], [-4.428, 4.709, 19.561], [-1.283, 1.079, 19.564], [-6.523, 2.892, 19.56], [-2.332, 6.526, 19.561], [-4.952, 3.195, 20.998], [-7.052, 1.378, 20.997], [-4.432, 0.471, 21.0], [-2.861, 5.012, 20.997], [-6.531, -1.346, 20.992], [-3.906, -2.256, 20.995], [-2.336, 2.285, 20.997], [-6.002, -4.072, 20.995], [-1.812, -0.442, 20.995], [-3.907, 1.986, 22.437], [-6.006, 0.169, 22.429], [-3.385, -0.741, 22.432], [-1.812, 3.8, 22.426], [-5.482, -2.555, 22.424], [-4.431, 4.712, 22.434], [-1.286, 1.073, 22.428], [-6.524, 2.895, 22.43], [-2.332, 6.526, 22.43], [-4.95, 3.2, 23.906], [-7.049, 1.385, 23.892], [-4.436, 0.47, 23.911], [-2.856, 5.011, 23.903], [-6.536, -1.341, 23.886], [-3.914, -2.255, 23.891], [-2.333, 2.282, 23.89], [-6.004, -4.067, 23.896], [-1.813, -0.446, 23.893], [-3.907, 1.982, 24.652], [-6.011, 0.172, 24.645], [-3.389, -0.742, 24.648], [-1.82, 3.795, 24.646], [-5.49, -2.548, 24.64], [-4.427, 4.719, 24.658], [-1.285, 1.065, 24.644], [-6.522, 2.9, 24.65], [-2.326, 6.521, 24.654], [-4.939, 3.204, 26.107], [-7.036, 1.392, 26.088], [-4.437, 0.471, 26.122], [-2.851, 5.011, 26.12], [-6.547, -1.332, 26.08], [-3.922, -2.241, 26.086], [-2.339, 2.264, 26.084], [-6.005, -4.06, 26.1], [-1.817, -0.452, 26.083]]}}], "notes_on_the_results": {"notes": ["the search could add or remove atoms at the chemical potentials given, as if from a reservoir, and the interface energy includes what that gained; had the two crystals been their only source, with pure elements left over or the alloy's proportions shifted, the same cells would give 2.36 J/m², or less if those elements reacted in turn"]}, "run_times": ["structure search with the learned potential PET-MAD, 2 runs (111 to 251 atoms): 1,060 to 1,911 s each on 16 vCPUs (AMD EPYC).", "r²SCAN relaxation in our DFT code (251 atoms): 966 s on 16 vCPUs (AMD EPYC).", "r²SCAN single point in our DFT code (251 atoms): 1,970 s on 16 vCPUs (AMD EPYC)."]}